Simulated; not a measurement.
{"formula": "Ca3SbAs", "space_group": "Pmmn", "property": "infrared spectrum", "method": {"name": "r²SCAN+rVV10, from the harmonic vibrations at Γ and the Born charges, with the response to a field in r²SCAN", "program": "dft", "known_error": "In our tests of r²SCAN on 200 measured infrared and Raman lines of 41 crystals, half of the frequencies were within 1.6% and nine in ten within 7%, soft ones worst, but no intensity was compared with a measurement."}, "notes": ["By symmetry, the optical modes are 5Ag + B1g + 4B2g + 5B3g, seen in Raman spectra alone; 4B1u + 4B2u + 3B3u, seen in infrared spectra alone; and Au, seen in neither.", "Only a few kinds of bond are examined in naming a mode's motion, so it may also stretch others.", "The lines are at their harmonic, transverse frequencies, and a negative one is imaginary. Stability away from Γ wasn't calculated. Intensities are areas, averaged over directions and for a mole of the formula as it's written. A relative one has the largest as 100, and is null where symmetry forbids the line. Brackets give the direction of the field that is absorbed. Only the main shares of the kinetic energy are given.", "The values leave out spin–orbit coupling.", "The remaining notes are on the crystal's structure and ground state.", "Without spin–orbit coupling, a narrow gap in r²SCAN+rVV10 of a compound of Sb, Te, Hg or Tl can be too wide as well as too narrow."], "caution": "Some of these results are doubtful; see the notes after them.", "values": {"infrared_active_lines": 11, "strongest_line_cm-1": 182, "its_intensity_km_per_mol": 423, "total_intensity_km_per_mol": 1662, "highest_polar_longitudinal_frequency_cm-1": 262, "lines": [{"frequency_cm-1": -16, "symmetry": "B2u (∥ b)", "relative_intensity": 42, "raman_active": false, "kinetic_energy": "Ca 79%, Sb 21%"}, {"frequency_cm-1": 45, "symmetry": "B3g", "relative_intensity": null, "raman_active": true, "kinetic_energy": "Ca 53%, Sb 43%"}, {"frequency_cm-1": 78, "symmetry": "Ag", "relative_intensity": null, "raman_active": true, "kinetic_energy": "Sb 76%"}, {"frequency_cm-1": 81, "symmetry": "B3g", "relative_intensity": null, "raman_active": true, "kinetic_energy": "Ca 61%, Sb 36%"}, {"frequency_cm-1": 90, "symmetry": "B2g", "relative_intensity": null, "raman_active": true, "kinetic_energy": "Sb 73%, Ca 19%"}, {"frequency_cm-1": 92, "symmetry": "B3u (∥ a)", "relative_intensity": 2, "raman_active": false, "kinetic_energy": "As 40%, Sb 39%, Ca 21%"}, {"frequency_cm-1": 102, "symmetry": "B2u (∥ b)", "relative_intensity": 0, "raman_active": false, "kinetic_energy": "Sb 39%, As 31%, Ca 30%"}, {"frequency_cm-1": 104, "symmetry": "B2g", "relative_intensity": null, "raman_active": true, "kinetic_energy": "As 63%, Ca 27%"}, {"frequency_cm-1": 113, "symmetry": "B1u (∥ c)", "relative_intensity": 23, "raman_active": false, "kinetic_energy": "Sb 55%, Ca 31%", "motion": "stretches Ca–Sb"}, {"frequency_cm-1": 124, "symmetry": "B3g", "relative_intensity": null, "raman_active": true, "kinetic_energy": "Ca 51%, As 28%, Sb 21%", "motion": "stretches Ca–Sb"}, {"frequency_cm-1": 125, "symmetry": "B2u (∥ b)", "relative_intensity": 16, "raman_active": false, "kinetic_energy": "Ca 97%", "motion": "stretches Ca–Sb and Ca–As"}, {"frequency_cm-1": 136, "symmetry": "Au", "relative_intensity": null, "raman_active": false, "kinetic_energy": "Ca 100%", "motion": "stretches Ca–As and Ca–Sb"}, {"frequency_cm-1": 142, "symmetry": "Ag", "relative_intensity": null, "raman_active": true, "kinetic_energy": "As 77%"}, {"frequency_cm-1": 157, "symmetry": "B1g", "relative_intensity": null, "raman_active": true, "kinetic_energy": "Ca 100%", "motion": "stretches Ca–As and Ca–Sb"}, {"frequency_cm-1": 160, "symmetry": "B3g", "relative_intensity": null, "raman_active": true, "kinetic_energy": "Ca 62%, As 37%", "motion": "stretches Ca–As"}, {"frequency_cm-1": 179, "symmetry": "B2g", "relative_intensity": null, "raman_active": true, "kinetic_energy": "Ca 72%, As 27%", "motion": "stretches Ca–As"}, {"frequency_cm-1": 182, "symmetry": "B3u (∥ a)", "relative_intensity": 100, "raman_active": false, "kinetic_energy": "Ca 62%, As 36%", "motion": "stretches Ca–As"}, {"frequency_cm-1": 182, "symmetry": "B3g", "relative_intensity": null, "raman_active": true, "kinetic_energy": "Ca 72%, As 28%", "motion": "stretches Ca–As"}, {"frequency_cm-1": 184, "symmetry": "B1u (∥ c)", "relative_intensity": 93, "raman_active": false, "kinetic_energy": "As 59%, Ca 41%", "motion": "stretches Ca–As"}, {"frequency_cm-1": 185, "symmetry": "B2u (∥ b)", "relative_intensity": 68, "raman_active": false, "kinetic_energy": "Ca 56%, As 44%", "motion": "stretches Ca–As"}, {"frequency_cm-1": 196, "symmetry": "Ag", "relative_intensity": null, "raman_active": true, "kinetic_energy": "Ca 99%", "motion": "stretches Ca–As"}, {"frequency_cm-1": 204, "symmetry": "Ag", "relative_intensity": null, "raman_active": true, "kinetic_energy": "Ca 89%", "motion": "stretches Ca–Sb"}, {"frequency_cm-1": 206, "symmetry": "B3u (∥ a)", "relative_intensity": 28, "raman_active": false, "kinetic_energy": "Ca 78%, Sb 22%", "motion": "stretches Ca–Sb"}, {"frequency_cm-1": 208, "symmetry": "B2g", "relative_intensity": null, "raman_active": true, "kinetic_energy": "Ca 82%, Sb 16%", "motion": "stretches Ca–Sb"}, {"frequency_cm-1": 224, "symmetry": "B1u (∥ c)", "relative_intensity": 18, "raman_active": false, "kinetic_energy": "Ca 92%", "motion": "stretches Ca–As and Ca–Sb"}, {"frequency_cm-1": 247, "symmetry": "Ag", "relative_intensity": null, "raman_active": true, "kinetic_energy": "Ca 91%", "motion": "stretches Ca–As"}, {"frequency_cm-1": 261, "symmetry": "B1u (∥ c)", "relative_intensity": 0, "raman_active": false, "kinetic_energy": "Ca 98%", "motion": "stretches Ca–As"}]}, "structure": {"origin_choice": 2, "cell": {"a": 4.525, "b": 7.194, "c": 9.097}, "sites": [["Ca", "2a", 0.25, 0.25, 0.0707], ["Ca", "4e", 0.25, 0.0124, 0.6632], ["Sb", "2b", 0.25, 0.75, 0.1505], ["As", "2a", 0.25, 0.25, 0.3941]], "relaxed_in": "r²SCAN+rVV10", "starting_structure": "a calculated one from the Alexandria database"}, "ground_state": {"method": "r²SCAN+rVV10", "program": "dft", "energy_above_hull_meV_per_atom": 6, "magnetic_order": "none"}, "notes_on_the_results": {"notes": ["The second strongest line, at 184 cm⁻¹, is 93% as strong as the strongest, so a small error could make them change places.", "The Born charges, as means over directions and each element's atoms, are 2.12 for Ca, −3.06 for Sb and −3.29 for As. A line's dipole needn't follow from the mean Born charges, since their principal values run from 1.41 to 2.47 for Ca.", "The lowest vibration at Γ, at 16i cm⁻¹, is too near zero to tell whether the crystal would distort."]}, "run_times": {"this_property": ["r²SCAN+rVV10 finite-difference Γ-point phonons with their ground state, 2 runs (10 atoms): 69 s (90 k-points) and 4.9 min (320 k-points) on 16 vCPUs (Intel Xeon).", "r²SCAN DFPT permittivity and Born charges with their ground state (10 atoms, 90 k-points, further k-points of its own for the field's response): 42 s on 16 vCPUs (AMD EPYC).", "Together these used 1.8 vCPU-hours."]}}